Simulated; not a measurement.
{"formula": "CaPd4ZnAl2", "space_group": "R-3m", "property": "orbital make-up of the electronic states", "method": {"name": "r²SCAN, with Löwdin's projections of the states", "program": "our DFT code", "known_error": "In our tests on 61 crystals, our DFT code and VASP agreed within 0.05 eV on a centre and 1 point on a share nine times in ten, but another choice of orbitals often changes a share by 10 to 60% of itself, and typically moves a centre by 0.1 eV, or by 0.3 for an early metal's d and 0.7 for a metal's p."}, "notes": ["Our DFT code projects the states on free atoms' orbitals, made orthogonal by Löwdin's method, and our own script averages over energy, so counts and shares are approximate.", "A shell's centre is the mean energy of the middle 80% of its filled states, over all its element's atoms, and its marks are the means around their 10% and 90% points. Its count includes its share of the bonds, so a formally empty shell has one too.", "In our tests against measurement (in arXiv:1505.05245 and arXiv:2007.11150), r²SCAN put the d states of Zn and Cd 1.6 to 3.2 eV too high.", "Energies are from the Fermi level, and states are counted down to −12 eV, or −17 for Zn 3d and Al 3p. A shell may have gaps between its marks, so its centre is a mean and needn't be a level. Weight in a distant band can pull a mark far out, and the centre too.", "Densities of states are of both spins, and are converged to about 5%, except beside narrow peaks and in dips. Those at the Fermi level are averaged over about 0.1 eV, so beside a steep edge they take in its tail.", "The rest of the states lies in shells that aren't named, such as most elements' outer s, or in no orbital, as between the atoms. Most metals' empty p shells aren't projected on, so their neighbours' counts and shares take in part of that weight.", "The empty d shell of Ca is projected on for the shares, and not for the counts.", "The d shell of Ca is wide enough to take in part of the neighbours' states, so its weight at the Fermi level can be too high."], "values": {"filled_shells": {"Pd 4d": {"electrons_per_atom": 9.5, "centre_eV": -3.47, "lower_mark_eV": -5.2, "upper_mark_eV": -2.2}, "Zn 3d": {"electrons_per_atom": 10.0, "centre_eV": -7.63, "lower_mark_eV": -7.9, "upper_mark_eV": -6.4}, "Al 3p": {"electrons_per_atom": 2.4, "centre_eV": -3.21, "lower_mark_eV": -6.4, "upper_mark_eV": -0.4}}, "states_at_the_fermi_level_per_eV_per_atom": 0.36, "mean_states_per_eV_per_atom_in_ranges_from_the_fermi_level": {"−1.5 to 0 eV": 0.34, "−0.3 to 0 eV": 0.39, "0 to 0.3 eV": 0.33, "0 to 1.5 eV": 0.36}, "shares_at_the_fermi_level_percent": {"Al 3p": 32, "Pd 4d": 25, "Ca 3d": 12, "the rest": 30}, "states_at_the_fermi_level_per_eV_per_atom_of_its_element": {"Ca 3d": 0.34, "Pd 4d": 0.18, "Zn 3d": 0.009, "Al 3p": 0.47}}, "structure": {"cell": {"a": 4.294, "c": 25.281}, "sites": [["Ca", "3a", 0, 0, 0], ["Pd", "6c", 0, 0, 0.1306], ["Pd", "6c", 0, 0, 0.4026], ["Zn", "3b", 0, 0, 0.5], ["Al", "6c", 0, 0, 0.2371]], "relaxed_in": "r²SCAN", "starting_structure": "a calculated one from the Alexandria database"}, "ground_state": {"method": "r²SCAN", "program": "our DFT code", "energy_above_hull_meV_per_atom": 72, "magnetic_order": "none"}, "notes_on_the_results": {"notes": ["Within 1.5 eV of the Fermi level the density of states, per eV and atom and averaged over about 0.1 eV, is highest (0.46) at −0.40 eV. Within 1.5 eV of the Fermi level it is lowest (0.26) at −1.25 eV."]}, "run_times": {"this_property": ["Our DFT code, r²SCAN single point with density of states, 2 runs (8 atoms, 10×10×10 k-mesh, 18×18×18 k-mesh for the density of states): 20 to 22 s each on 16 vCPUs (AMD EPYC).", "Of these, the runs added for the analysis of the shells (methods run: r²SCAN) used 5.3 vCPU-minutes.", "Of these, the runs added for the analysis of the Fermi level (methods run: r²SCAN) used 5.9 vCPU-minutes.", "A calculation may also rest on runs that weren't added for it."]}}